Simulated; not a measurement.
{"formula": "NaCaLaH6", "space_group": "P3", "property": "relaxed structure and formation energy", "method": {"name": "r²SCAN", "program": "dft", "known_error": "On compounds other than oxides and halides in our tests, it missed measured formation enthalpies by 0.06 eV per atom and volumes by 1.6% on average. Its competing phases and elements may have used any of our builds. Put on one zero, their energies agreed within 0.13 meV per atom in nine of ten, but about one magnetic run in fifty ended in another state."}, "notes": ["The hull is built from a list of measured and predicted phases of these elements, in the same method. Most of those were relaxed by a learned potential and then loosely by DFT, which in a few left the potential's cell as it was.", "The formation energy leaves out zero-point energy, which matters with so much hydrogen.", "A label such as H1 counts that element's sites, in the structure's order.", "The formation energy is relative to bcc Na, fcc Ca, double hcp La and H₂ molecules.", "Our list of phases has no other structure of this formula, so none was compared.", "The gap in r²SCAN is typically 20 to 30% too narrow, by our tests."], "structure": {"cell": {"a": 5.929, "c": 3.747}, "sites": [["Na", "1a", 0, 0, 0], ["Ca", "1b", "1/3", "2/3", 0.0534], ["La", "1c", "2/3", "1/3", 0.5481], ["H", "3d", 0.0907, 0.72, 0.5529], ["H", "3d", 0.4182, 0.0863, 0.0482]], "relaxed_in": "r²SCAN", "before_relaxation": {"source": "a calculated one, made by putting other elements into a structure from the Materials Project or the Crystallography Open Database and relaxing it with the learned potential PET-OMat", "space_group": "P3", "cell": {"a": 5.951, "c": 3.748}, "sites": [["Na", "1a", 0, 0, 0], ["Ca", "1b", "1/3", "2/3", 0.1281], ["La", "1c", "2/3", "1/3", 0.6196], ["H", "3d", 0.0901, 0.7101, 0.6291], ["H", "3d", 0.4137, 0.0884, 0.1187]]}}, "values": {"formation_energy_eV_per_atom": -0.586, "energy_above_hull_meV_per_atom": 14, "cohesive_energy_eV_per_atom": 2.93, "band_gap_eV": 3.55, "gap_is_direct": false, "least_direct_gap_eV": 3.85, "density_g_per_cm3": 3.03, "volume_Å3_per_atom": 12.68, "magnetic_order": "none", "dimensions_of_bonding": 3, "is_polar": true, "nearest_neighbours_Å": {"Na–H": 2.27, "Ca–H": 2.28, "La–H": 2.38}, "neighbours": {"Na": "9 H (3 at 2.27, 3 at 2.60 and 3 at 2.87 Å)", "Ca": "9 H (3 at 2.28 and 6 at 2.48 Å) [CaH₉ tricapped trigonal prism]", "La": "9 H (6 at 2.38 and 3 at 2.41 Å)", "H1": "1 La at 2.41 Å, 2 Ca at 2.48 Å and 2 Na at 2.60 and 2.87 Å", "H2": "1 Na at 2.27 Å, 1 Ca at 2.28 Å and 2 La at 2.38 Å"}, "shortest_distances_of_other_pairs_Å": {"Na–Ca": 3.43, "Na–Na": 3.75, "Ca–Ca": 3.75, "La–La": 3.75, "Na–La": 3.82, "Ca–La": 3.89}, "lowest_mixture_of_other_formulas": [{"formula": "CaLa3H11", "space_group": "C2/m", "share_of_atoms": 0.556, "formation_energy_eV_per_atom": -0.695, "structure_is_from": "our own calculations"}, {"formula": "CaH2", "space_group": "Pnma", "share_of_atoms": 0.222, "formation_energy_eV_per_atom": -0.673, "structure_is_from": "the Materials Project"}, {"formula": "NaH", "space_group": "Fm-3m", "share_of_atoms": 0.222, "formation_energy_eV_per_atom": -0.288, "structure_is_from": "the Materials Project"}], "energy_above_that_mixture_meV_per_atom": 14}, "notes_on_the_results": {"notes": ["DFT reaches this structure both by itself and after a learned potential has taken the relaxation's first steps. No distortion of lower symmetry was looked for, except any that an order of spins or orbitals brings, so the crystal may be unstable against one.", "Through its 9 H, Na shares faces with 2 Na and 3 Ca, edges with 6 La, and corners with 6 Ca. Through its 9 H, Ca shares faces with 3 Na and 2 Ca, edges with 6 La, and corners with 6 Na. Through its 9 H, La shares faces with 2 La, and edges with 6 Na and 6 Ca.", "No moments survive from a start with parallel spins.", "The band gap is indirect, from M to a point near k = (0.33, 0.32, 0.31). The least direct gap lies at M. Here k is in the reciprocal axes of the conventional cell."]}, "run_times": {"relaxation_and_ground_state": ["The learned potential PET-MAD, first guess at the structure, which DFT may not use (9 atoms): 26 s on 4 vCPUs (AMD EPYC).", "r²SCAN single point, 3 runs (9 atoms): from 5 s (96 k-points, spin-polarised) to 10 s (384 k-points) on 4 vCPUs (Intel Xeon), summing to 25 s.", "r²SCAN relaxation, 2 runs (9 atoms): 7 s (48 k-points, 6 steps) and 8 s (96 k-points, 7 steps) on 4 vCPUs (Intel Xeon).", "r²SCAN single point with band energies, 3 runs (9 atoms, 96 k-points): from 9 s (bands at 122 k-points) to 15 s (bands at 73 k-points) on 4 vCPUs (Intel Xeon), summing to 35 s.", "Together these used 6.7 vCPU-minutes."]}}